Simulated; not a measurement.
{"formula": "Sr3Ga2P4", "space_group": "C2/c", "property": "spin–orbit splittings at the band edges", "method": {"name": "r²SCAN with spin–orbit coupling", "program": "dft", "known_error": "In our tests on 11 semiconductors with no atom heavier than tellurium, r²SCAN's split-off energies were typically 5% under the measured ones (in Carrier and Wei, arXiv:cond-mat/0403409), while its gaps are usually too narrow, and its spin splittings have had only one test against measurement (Sakano et al., arXiv:1205.3005)."}, "notes": ["The bands, and so the gap, were made self-consistent with spin–orbit coupling, with no atom moved.", "The crystal has an inversion, which with time reversal keeps every level twofold, so no band's spins are split.", "Coordinates of k are in the reciprocal axes of the conventional cell.", "The remaining notes are on the crystal's structure and ground state.", "The gap in r²SCAN is typically 20 to 30% too narrow, by our tests."], "caution": "The crystal's structure or ground state is in some doubt; see the notes after the results.", "structure": {"cell": {"a": 13.201, "b": 10.217, "c": 6.663, "beta": 90.45}, "sites": [["Sr", "4e", 0, 0.1003, 0.25], ["Sr", "8f", 0.1235, 0.3712, 0.5398], ["Ga", "8f", 0.2037, 0.1205, 0.9173], ["P", "8f", 0.1195, 0.3231, 0.0227], ["P", "8f", 0.1581, 0.0817, 0.5758]], "relaxed_in": "r²SCAN", "starting_structure": "a calculated one from the Materials Project"}, "values": {"r²SCAN_gap_without_the_coupling_eV": 1.43, "r²SCAN_gap_with_the_coupling_eV": 1.43, "valence_top_at": "Γ", "conduction_bottom_at": "near k = (0.39, 0, 0.02)", "valence_spin_splitting_meV": 0, "valence_spin_splitting_coefficient_α_eV_Å": 0, "conduction_spin_splitting_meV": 0, "conduction_spin_splitting_coefficient_α_eV_Å": 0}, "ground_state": {"method": "r²SCAN", "program": "dft", "energy_above_hull_meV_per_atom": 0, "magnetic_order": "none"}, "notes_on_the_results": {"notes": ["Without the coupling, neither edge is a threefold level that lies clear of the other bands, so no split-off energy is given.", "The remaining notes are on the crystal's structure and ground state.", "Learned potentials relaxed some other structures of this formula and put them higher, and DFT didn't calculate them, so one may still be lower."]}, "run_times": {"this_property": ["r²SCAN+SOC single point with band energies (18 atoms, 24 k-points, with a search for the band edges): 7.4 min on 16 vCPUs (AMD EPYC)."]}}